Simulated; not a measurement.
{"formula": "NbPd2", "space_group": "Immm", "property": "plasma frequency and Fermi velocity", "method": {"name": "r²SCAN", "program": "The DFT code and BoltzTraP2 26.3.1", "known_error": "In our tests on 28 metals, its plasma frequencies missed the measured ones by 13% in the median and were mostly too high, most of all in the magnets Fe and FeSn, at 1.7 and 2.6 times the measured."}, "notes": ["BoltzTraP2 interpolated the bands from 711 irreducible k-points. The sums over the Fermi surface are at 300 K, without spin–orbit coupling. The plasma frequency is Drude's, unscreened. All electrons are taken to have one mean free path λ, which isn't calculated. Correlations that make electrons heavier are left out."], "values": {"plasma_frequency_eV": 5.99, "rms_fermi_velocity_1e5_m_per_s": 6.08, "resistivity_times_mean_free_path_1e-16_ohm_m2": 8.52, "lowest_plasma_frequency_eV": 4.47, "highest_plasma_frequency_eV": 7.07, "resistivity_times_mean_free_path_along_best_axis_1e-16_ohm_m2": 6.11, "resistivity_times_mean_free_path_along_worst_axis_1e-16_ohm_m2": 15.6}, "structure": {"cell": {"a": 2.827, "b": 3.93, "c": 8.41}, "sites": [["Nb", "2a", 0, 0, 0], ["Pd", "4i", 0, 0, 0.3336]], "relaxed_in": "r²SCAN", "starting_structure": "a calculated one from the Materials Project"}, "ground_state": {"method": "r²SCAN", "program": "dft", "energy_above_hull_meV_per_atom": 0, "magnetic_order": "none"}, "notes_on_the_results": {"notes": ["The plasma frequency is 7.07 eV along a, 6.14 along b and 4.47 along c, with a root mean square of 5.99.", "The resistivity times λ is 6.11 × 10⁻¹⁶ Ω m² along a, 8.04 along b and 15.6 along c, with a harmonic mean of 8.52."]}, "run_times": {"this_property": ["r²SCAN single point with band energies, 3 runs (3 atoms, 960 k-points): from 6 s (bands at 249 k-points) to 10 s (bands at 711 k-points) on 4 vCPUs (AMD EPYC), summing to 22 s.", "BoltzTraP2, band interpolation and Boltzmann transport, 2 runs (3 atoms, 4 bands): 11 s (249 irreducible k-points) and 11 s (711 irreducible k-points) on 4 vCPUs (AMD EPYC).", "Together these used 2.9 vCPU-minutes."]}}